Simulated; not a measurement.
{"formula": "Rb3NaBe2F8", "space_group": "P-3m1", "property": "Seebeck coefficient against doping and temperature", "of": {"carriers": "holes"}, "method": {"name": "Boltzmann equation at a constant relaxation time, on r²SCAN's bands with spin–orbit coupling", "program": "The DFT code and BoltzTraP2 26.3.1", "known_error": "In our only tests with gaps over 1 eV in r²SCAN, on three oxides and TiCoSb, whose gaps reach 2.2 eV, it fell short of all 14 measured coefficients, typically by a third."}, "notes": ["BoltzTraP2 interpolated the bands from 49 k-points that symmetry leaves distinct, and misses further points near the edges by about 1 meV.", "Each mass is that of one parabolic band with as many holes and the same conductivity or Seebeck coefficient.", "The values without an axis are for grains of all orientations side by side.", "While one sign of carrier conducts, the coefficient depends on how the relaxation time changes with energy, and not on its length. The second set of values has scattering in proportion to the density of states, which in doped crystals missed measurements by more, nearly always falling short, and sometimes had the wrong sign.", "Doping only moves the Fermi level in the static crystal's bands, which is crude at 10²¹ per cm³. Phonon drag and polarons are left out, and whether the crystal can be so doped or so heated isn't calculated.", "The remaining notes are on the crystal's structure and ground state.", "The gap of a halide in r²SCAN is typically 25 to 35% too narrow, by our tests."], "caution": "Some of these results are doubtful; see the notes after them.", "structure": {"cell": {"a": 5.722, "c": 7.452}, "sites": [["Rb", "1a", 0, 0, 0], ["Rb", "2d", "1/3", "2/3", 0.3232], ["Na", "1b", 0, 0, 0.5], ["Be", "2d", "1/3", "2/3", 0.7585], ["F", "2d", "1/3", "2/3", 0.9617], ["F", "6i", 0.1857, 0.8143, 0.6816]], "relaxed_in": "r²SCAN", "starting_structure": "a measured one from the Crystallography Open Database"}, "values": {"net_doping_per_cm3": [1e+18, 1e+19, 1e+20, 1e+21], "seebeck_coefficient_microvolt_per_K": {"300 K": [809, 611, 412, 214], "600 K": [855, 657, 459, 259], "900 K": [883, 685, 486, 288]}, "seebeck_coefficient_with_scattering_by_density_of_states_microvolt_per_K": {"300 K": [776, 578, 380, 192], "600 K": [852, 654, 455, 259], "900 K": [887, 689, 490, 292]}, "seebeck_coefficient_by_axis_microvolt_per_K": {"a": {"300 K": [824, 625, 427, 233], "600 K": [877, 679, 480, 281], "900 K": [902, 704, 505, 306]}, "c": {"300 K": [800, 602, 403, 203], "600 K": [839, 641, 442, 242], "900 K": [866, 668, 469, 270]}}, "conductivity_over_relaxation_time_1e18_per_ohm_m_s": {"300 K": [0.0017, 0.017, 0.17, 1.6], "600 K": [0.0011, 0.011, 0.11, 1.0], "900 K": [0.0008, 0.008, 0.08, 0.77]}, "conductivity_over_relaxation_time_by_axis_1e18_per_ohm_m_s": {"a": {"300 K": [0.00094, 0.0094, 0.093, 0.87], "600 K": [0.00069, 0.0069, 0.069, 0.67], "900 K": [0.00057, 0.0057, 0.057, 0.56]}, "c": {"300 K": [0.0032, 0.032, 0.32, 2.9], "600 K": [0.0018, 0.018, 0.18, 1.7], "900 K": [0.0013, 0.013, 0.13, 1.2]}}, "fermi_level_below_the_valence_band_top_eV": {"300 K": [-0.2, -0.14, -0.08, -0.01], "600 K": [-0.44, -0.32, -0.2, -0.08], "900 K": [-0.69, -0.51, -0.33, -0.15]}, "conductivity_mass_in_electron_masses": {"300 K": [17, 17, 17, 18], "600 K": [26, 26, 27, 28], "900 K": [35, 35, 35, 36]}, "seebeck_mass_in_electron_masses": {"300 K": [12, 12, 11, 11], "600 K": [8.2, 8.2, 8.2, 7.9], "900 K": [6.8, 6.8, 6.8, 6.6]}, "highest_power_factor_over_relaxation_time_1e10_W_per_m_K2_s": {"300 K": 7.1, "600 K": 6.8, "900 K": 6.4}, "doping_at_that_power_factor_per_cm3": {"300 K": 1e+21, "600 K": 1e+21, "900 K": 1e+21}, "seebeck_coefficient_at_that_power_factor_microvolt_per_K": {"300 K": 214, "600 K": 259, "900 K": 288}, "gap_of_these_bands_eV": 7.77}, "ground_state": {"method": "r²SCAN", "program": "dft", "energy_above_hull_meV_per_atom": 0, "magnetic_order": "none"}, "notes_on_the_results": {"notes": ["The holes are so heavy that they may hop rather than move in bands, which the calculation assumes.", "The bands have a gap of 7.77 eV, against a gap of 7.77 eV without spin–orbit coupling.", "Within 0.3 eV of their top, the valence bands have maxima at K (2 valleys), at A (one valley, 0.05 eV lower), at K (2 valleys, 0.20 eV lower), at Γ (one valley, 0.26 eV lower) and further off at other points. Valleys with a barrier of under 15 meV between them count as one.", "The highest power factor is sought among the dopings of 10¹⁷ to 10²¹ per cm³ that give the coefficient the carriers' own sign, and leave the Fermi level within 0.5 eV of the gap. At 300, 600 and 900 K it is still rising at one of those limits."]}, "run_times": {"this_property": ["r²SCAN+SOC single point with band energies, 3 runs (14 atoms, 48 k-points): from 5 s (bands at 3 k-points) to 13 s (bands at 55 k-points) on 16 vCPUs (AMD EPYC), summing to 24 s.", "BoltzTraP2, band interpolation and Boltzmann transport (14 atoms, 15 bands, 49 irreducible k-points): 6 s on 4 vCPUs (Intel Xeon).", "BoltzTraP2, band interpolation and search for valleys (14 atoms, 15 bands, 49 irreducible k-points): 2 s on 4 vCPUs (Intel Xeon).", "Together these used 6.9 vCPU-minutes."]}}